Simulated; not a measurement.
{"formula": "NaBe2AsH2", "space_group": "P2_1/m", "property": "spin–orbit splittings at the band edges", "method": {"name": "r²SCAN with spin–orbit coupling", "program": "dft", "known_error": "In our tests on 11 semiconductors with no atom heavier than tellurium, r²SCAN's split-off energies were typically 5% under the measured ones (in Carrier and Wei, arXiv:cond-mat/0403409), while its gaps are usually too narrow, and its spin splittings have had only one test against measurement (Sakano et al., arXiv:1205.3005)."}, "notes": ["The bands, and so the gap, were made self-consistent with spin–orbit coupling, with no atom moved.", "The crystal has an inversion, which with time reversal keeps every level twofold, so no band's spins are split.", "Coordinates of k are in the reciprocal axes of the conventional cell.", "The remaining notes are on the crystal's structure and ground state.", "The gap in r²SCAN is typically 20 to 30% too narrow, by our tests."], "values": {"r²SCAN_gap_without_the_coupling_eV": 3.09, "r²SCAN_gap_with_the_coupling_eV": 3.02, "valence_top_at": "Γ", "conduction_bottom_at": "near k = (0, 0.33, 0)", "valence_spin_splitting_meV": 0, "valence_spin_splitting_coefficient_α_eV_Å": 0, "conduction_spin_splitting_meV": 0, "conduction_spin_splitting_coefficient_α_eV_Å": 0}, "structure": {"cell": {"a": 6.359, "b": 4.358, "c": 6.514, "beta": 114.48}, "sites": [["Na", "2e", 0.1986, 0.25, 0.4129], ["Be", "4f", 0.3449, 0.5007, 0.0588], ["As", "2e", 0.6835, 0.25, 0.2555], ["H", "2e", 0.173, 0.25, 0.0225], ["H", "2e", 0.6959, 0.25, 0.8048]], "relaxed_in": "r²SCAN", "starting_structure": "a calculated one from the Alexandria database"}, "ground_state": {"method": "r²SCAN", "program": "dft", "energy_above_hull_meV_per_atom": 0, "magnetic_order": "none"}, "notes_on_the_results": {"notes": ["Without the coupling, neither edge is a threefold level that lies clear of the other bands, so no split-off energy is given."]}, "run_times": {"this_property": ["r²SCAN+SOC single point with band energies (12 atoms, 60 k-points, with a search for the band edges over many further k-points): 4 s on 16 vCPUs (AMD EPYC)."]}}